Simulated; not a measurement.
{"formula": "Si2Se3S", "space_group": "Cm", "property": "point defect", "of": {"defect": "F on Se's site", "site": ["Se", "2a", 0.1249, 0, 0.3472]}, "method": {"name": "HSE06 supercell at one k-point, with the atoms held where r²SCAN+rVV10 left them after a search in PBEsol, and corrected for its size", "program": "VASP 6.6.1, with our DFT code for the band gap and the permittivities, and pydefect 0.10.1 for the correction", "known_error": "Twenty donors' levels were 0.13 eV from measured ones on average, but the eight deeper than 0.1 eV were 0.3 off and the worst 1.2."}, "notes": ["Charges from +1 to −1 were calculated, in a supercell of 48 atoms whose images lie 11.5 Å apart. There, at one mean-value k-point, away from Γ, VASP relaxed 13 defect structures with PBEsol, and then, with r²SCAN+rVV10, the best at each charge that the defect held. A relaxation stops, often at its first step in the second functional, once it is predicted to gain under 4 meV more in the first or 8 meV in the second, and that gain is counted. One that runs out of steps may have up to 50 meV left. The size correction (after Kumagai and Oba) uses a static permittivity of 4.0 to 8.8 by axis. Of three sites it is on the one that is lowest at a charge of +1, by 0.06 and 0.09 eV in PBEsol. Its other charges were started only there, and on another site its levels may differ.", "Only the nearest neighbours are listed, so longer bonds may be left out.", "The remaining notes are on the crystal's structure and ground state.", "The gap in r²SCAN+rVV10 is typically 20 to 30% too narrow, by our tests."], "caution": "Some of these results are doubtful; see the notes after them.", "values": {"host_band_gap_eV": 2.89, "stable_charges": [1, 0, -1], "transition_levels": [{"charges": "+1/0", "above_valence_band_eV": 1.12, "below_conduction_band_eV": 1.78}, {"charges": "0/-1", "above_valence_band_eV": 2.03, "below_conduction_band_eV": 0.86}]}, "structure": {"cell": {"a": 11.293, "b": 5.759, "c": 5.856, "beta": 121.02}, "sites": [["Si", "4b", 0, 0.2467, 0], ["Se", "2a", 0.1249, 0, 0.3472], ["Se", "2a", 0.3727, 0, 0.0863], ["Se", "2a", 0.6225, 0, 0.9012], ["S", "2a", 0.8865, 0, 0.6876]], "relaxed_in": "r²SCAN+rVV10", "starting_structure": "a calculated one from the Open Quantum Materials Database"}, "ground_state": {"method": "r²SCAN+rVV10", "program": "our DFT code", "energy_above_hull_meV_per_atom": 17, "magnetic_order": "none"}, "notes_on_the_results": {"notes": ["VASP then ran HSE06 on three of the defect's structures and on the perfect cell, with the atoms held. Those are the states that were stable in r²SCAN or might become so, and the hybrid hasn't tested any other charge. The valence-band top is the perfect cell's highest level, moved by r²SCAN's step from its k-point to the true top, and the gap of 2.9 eV is HSE06's by our DFT code.", "As the Fermi level rises through the gap, the defect's charge goes from +1 to 0, then −1. (+1/0) lies 1.12 eV above the valence-band top and 1.78 eV below the conduction-band bottom. (0/−1) lies 2.03 eV above the valence-band top and 0.86 eV below the conduction-band bottom.", "Counting from the valence-band top, the study from r²SCAN+rVV10's energies, in the same gap, has (+1/0) at 1.04 eV; (0/−1) at 1.97 eV.", "At a charge of +1, it has 2 Si at 1.85 Å, where Se had 2 Si at 2.28 Å, and lies 1.0 Å off the site. At a charge of 0, with one unpaired electron and 50% of the atoms' spin on one Si, it has 1 Si at 1.63 Å, where Se had 2 Si at 2.28 Å (of which 1 Si is now 2.82 Å away), and lies 0.8 Å off the site. At a charge of −1, it has 1 Si at 1.62 Å, where Se had 2 Si at 2.28 Å (of which 1 Si is now 2.95 Å away), and lies 1.2 Å off the site, and one Si atom has moved 1.0 Å off its site.", "At a charge of −1 at least one starting structure didn't settle, or rearranged the whole cell, and is left out.", "HSE06 often makes so wide a gap too narrow, by a few tenths of an eV or, in the widest, by over 2 eV, so levels may lie further from one edge or both than is given, and one just inside the true gap may be missed."]}, "run_times": {"this_property": ["Our DFT code, r²SCAN single point, 2 runs (6 atoms): 9 s (60 k-points) and 13 s (245 k-points) on 4 vCPUs (AMD EPYC).", "Our DFT code, r²SCAN single point with band energies, 3 runs (6 atoms): from 8 s (60 k-points, bands at 15 k-points) to 16 s (60 k-points, bands at 118 k-points) on 4 vCPUs (AMD EPYC), summing to 36 s.", "Our DFT code, HSE06 single point with band energies (6 atoms, 60 k-points, bands at 3 k-points): 42 s on 16 vCPUs (AMD EPYC).", "Our DFT code, r²SCAN DFPT Γ-point phonons, permittivity and Born charges with their ground state (6 atoms, 120 k-points, further k-points of its own for the field's response): 22 s on 16 vCPUs (AMD EPYC).", "pydefect, finite-size charge corrections, 13 runs: 2 to 3 s each on 4 vCPUs, summing to 31 s.", "Its runs, timed or not, include those on the perfect crystal, and the semilocal search for the defect's structures."]}}